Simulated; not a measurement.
{"formula": "Ce7FeBr12", "space_group": "R-3", "property": "a calculation that gave no result", "of": {"calculation": "a fit to the energies of spin orders", "settings": {"transition": "Néel"}}, "method": {"name": "a fit to the energies of spin orders, for the crystal as relaxed in r²SCAN+rVV10", "program": "The DFT code for the ground state"}, "notes": ["The remaining notes are on the crystal's structure and ground state.", "r²SCAN leaves the 4f electron of trivalent Ce at the Fermi level, which can make an insulator a metal. A partly filled 4f shell has several states in r²SCAN, and a calculation can end in one that is up to 0.1 eV per atom above the lowest.", "Beside the open 4f shell of trivalent Ce, Eu or Yb, the gap in r²SCAN+rVV10 usually opens at the 4f levels, and was 4 to 8 times too narrow in our tests on five oxides.", "r²SCAN+rVV10 can choose the wrong magnetic order, or give one to a crystal that really has none.", "r²SCAN puts the magnetic metals Cr, Fe and Co too low in energy beside many of their compounds, so this crystal's energy above the hull may be too high."], "caution": "Some of these results are doubtful; see the notes after them.", "structure": {"cell": {"a": 15.012, "c": 10.377}, "sites": [["Ce", "3a", 0, 0, 0], ["Ce", "18f", 0.0422, 0.1631, 0.3452], ["Fe", "3b", 0, 0, 0.5], ["Br", "18f", 0.0217, 0.5875, 0.1607], ["Br", "18f", 0.0495, 0.1874, 0.8411]], "relaxed_in": "r²SCAN+rVV10", "starting_structure": "a calculated one from the Alexandria database"}, "ground_state": {"method": "r²SCAN+rVV10", "program": "dft", "energy_above_hull_meV_per_atom": 16, "magnetic_order": "antiferromagnetic", "kind_of_order_is_decided_in_this_method": false}, "notes_on_the_results": {"notes": ["Those differ slightly, which adds to the error of any difference between the runs, and can by itself fail a check.", "The calculation in r²SCAN+rVV10 gave no ordering temperature. The couplings were to be fitted to the energies of collinear orders. 13 runs were made, in cells of up to 40 atoms, of which 12 are left out, for moments that changed their sizes or directions. The k-meshes have 18 points. That leaves too few to fix the couplings, so there are no values. Spins that turn over or change size with their order don't follow a Heisenberg model.", "The remaining notes are on the crystal's structure and ground state.", "Against the structure on which the magnetic orders were first compared, the lowest one's relaxation shifts atoms by up to 0.05 Å."]}, "run_times": {"this_calculation": ["r²SCAN+rVV10 single point, 5 runs (spin-polarised): from 78 s (20 atoms, 28 k-points) to 6.1 min (40 atoms, 3×3×3 k-mesh) on 16 vCPUs (Intel Xeon), summing to 15 min.", "r²SCAN+rVV10 single point, 7 runs (spin-polarised): from 7.6 min (20 atoms, 28 k-points) to 90 min (40 atoms, 3×3×3 k-mesh) on 16 vCPUs, summing to 3.3 h.", "r²SCAN+rVV10 single point (40 atoms, 18 k-points, spin-polarised): 45 min on 32 vCPUs (Intel Xeon).", "r²SCAN+rVV10 single point, with its SCF unconverged, 2 runs (spin-polarised): 10 min (20 atoms, 28 k-points) and 1.7 h (40 atoms, 18 k-points) on 16 vCPUs (Intel Xeon).", "Together these used 110 vCPU-hours."]}}